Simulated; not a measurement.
{"material": "amorphous Sc₀.₆B₀.₄O₁.₅ on 4H-SiC", "family": "amorphous insulators on GaN and silicon carbide", "design": {"channel": "4H-SiC", "host": "Sc", "guest": "B", "share": 0.4, "nitrogen": 0}, "what": "one cell of amorphous Sc₀.₆B₀.₄O₁.₅", "formula": "Sc28B18O69", "method": "Quenched from the melt with the learned potential PET-MAD, which also gave the vibrations, and relaxed with its cell in r²SCAN (our DFT code). The gap with vibrations is from one snapshot, so its difference from the gap at rest is noisy. A gap is at Γ. It passes over one filled level for every 20 anions, and up to as many empty ones that are spread over fewer than ten atoms. The optical permittivity is from r²SCAN in VASP.", "check_against_measurements": {"summary": "Barriers for holes were compared with 18 photoemission values from three groups, mostly of simple oxides on GaN. A change of insulator within one group's values was 0.63 eV off, against 1.03 eV for predicting no change, but among the metal oxides alone it was hardly better than predicting no change. Barriers for electrons failed the same check (1.6 eV off, no better than no change), and oxynitrides, the interface's own dipole and the other properties are unchecked.", "properties": {"barrier for holes": {"bar": "missed, with an error in a change of 0.63 eV, where 0.5 was allowed and predicting no change gives 1.03", "least_change_taken_as_resolved": "0.65 eV"}}, "failed": {"barrier for electrons": "an error in a change of 1.63 eV, against a bar of 0.50 and 1.60 for predicting no change"}}, "known_limit": "Against 12 measured cases on GaN and SiC, ten of this method's conduction edges were within about 0.8 eV, as often high as low. MgO's was about 3 eV too low, and that of an oxide of Al and Ti 1.5 eV too high. So a change in the barrier for electrons between insulators was no better than predicting none.", "caveats": ["By our own rule, a cell is partly crystallised if its cations' strongest Bragg peak is over half a perfect crystal's. Glassy ones have 0.15 to 0.4 of it, and some lie between.", "The hybrid's gaps of these glasses can miss those of real films by about 2 eV either way. Silica's is 9.9 eV against a measured 8.9 (Afanas'ev and Stesmans, 2000), and MgO's barriers on GaN are 2.3 eV for holes and 0.1 for electrons, against a measured 1.2 and 2.8 (Supardan and colleagues, 2019)."], "quench_ps": 14.1, "partly_crystallised": false, "density_g_cm3": 2.755, "optical_permittivity_zz": 3.117, "gap_ev": {"r2scan": 4.801, "hse06": 6.045, "dielectric_dependent_pbe0": 7.42, "dielectric_dependent_pbe0_with_vibrations": 7.039}, "cations": {"B": {"anions_around": 3.0, "median_bond_angstrom": 1.376}, "Sc": {"anions_around": 5.821, "median_bond_angstrom": 2.108}}, "largest_force_left_ev_angstrom": 0.048, "structure_from_learned_potential": {"lattice_angstrom": [[11.735, 0.0, 0.0], [0.0, 11.735, 0.0], [0.0, 0.0, 11.735]], "sites_fractional": [["O", 0.0795, 0.7534, 0.8174], ["B", 0.8152, 0.3224, 0.0445], ["O", 0.887, 0.2272, 0.0454], ["O", 0.3373, 0.9837, 0.0071], ["Sc", 0.0406, 0.1904, 0.978], ["O", 0.6609, 0.1503, 0.9718], ["Sc", 0.946, 0.6352, 0.1126], ["Sc", 0.173, 0.3802, 0.834], ["Sc", 0.7699, 0.769, 0.9813], ["O", 0.7815, 0.3696, 0.1421], ["O", 0.596, 0.0149, 0.1423], ["B", 0.6791, 0.4374, 0.6703], ["O", 0.4809, 0.947, 0.8764], ["Sc", 0.7944, 0.0668, 0.0449], ["O", 0.1179, 0.5265, 0.9193], ["Sc", 0.6814, 0.5189, 0.9305], ["B", 0.9886, 0.6981, 0.7684], ["Sc", 0.489, 0.77, 0.7873], ["O", 0.3166, 0.6113, 0.0182], ["Sc", 0.996, 0.6989, 0.3557], ["O", 0.5386, 0.0469, 0.5334], ["O", 0.2516, 0.3632, 0.4519], ["O", 0.9252, 0.1923, 0.6446], ["O", 0.0921, 0.6041, 0.4884], ["O", 0.0469, 0.7561, 0.2109], ["Sc", 0.1031, 0.2384, 0.4222], ["O", 0.0997, 0.0246, 0.7578], ["O", 0.0476, 0.0407, 0.2272], ["Sc", 0.8436, 0.8609, 0.5159], ["O", 0.756, 0.708, 0.5528], ["O", 0.7567, 0.9347, 0.9274], ["Sc", 0.4782, 0.0133, 0.695], ["O", 0.3749, 0.1361, 0.6842], ["O", 0.1894, 0.093, 0.0925], ["O", 0.1503, 0.9104, 0.0027], ["O", 0.4928, 0.5078, 0.9896], ["O", 0.9968, 0.7716, 0.5248], ["B", 0.5126, 0.5557, 0.6243], ["Sc", 0.855, 0.2891, 0.5105], ["O", 0.2385, 0.2143, 0.8779], ["O", 0.5999, 0.0439, 0.3403], ["Sc", 0.8941, 0.0718, 0.3142], ["Sc", 0.6827, 0.5819, 0.4614], ["O", 0.7278, 0.7801, 0.17], ["B", 0.2222, 0.9934, 0.0348], ["B", 0.8065, 0.8368, 0.2366], ["Sc", 0.2144, 0.1567, 0.7005], ["O", 0.1739, 0.1935, 0.2717], ["O", 0.1894, 0.325, 0.6773], ["O", 0.7041, 0.3247, 0.6639], ["O", 0.9114, 0.5809, 0.2757], ["B", 0.3766, 0.9112, 0.9213], ["O", 0.8422, 0.7992, 0.342], ["O", 0.5663, 0.7122, 0.4113], ["Sc", 0.5174, 0.0721, 0.0082], ["B", 0.0921, 0.4618, 0.0166], ["O", 0.9319, 0.9964, 0.4596], ["O", 0.7831, 0.4332, 0.4533], ["O", 0.5528, 0.659, 0.6522], ["O", 0.6977, 0.9394, 0.484], ["B", 0.4244, 0.5942, 0.0496], ["B", 0.3392, 0.2551, 0.9216], ["O", 0.7068, 0.1551, 0.4855], ["B", 0.1396, 0.1104, 0.2044], ["Sc", 0.0164, 0.9179, 0.8582], ["O", 0.751, 0.1159, 0.2201], ["O", 0.3807, 0.6283, 0.7937], ["O", 0.9338, 0.2246, 0.3726], ["O", 0.4841, 0.6522, 0.1284], ["Sc", 0.7463, 0.9931, 0.7695], ["O", 0.0192, 0.3657, 0.5124], ["Sc", 0.5756, 0.8242, 0.5432], ["O", 0.4014, 0.5205, 0.6237], ["Sc", 0.7292, 0.6939, 0.7225], ["B", 0.4663, 0.4198, 0.9144], ["O", 0.8887, 0.9351, 0.692], ["Sc", 0.0161, 0.8966, 0.1189], ["O", 0.6488, 0.856, 0.7103], ["O", 0.1119, 0.3471, 0.0035], ["O", 0.8556, 0.9332, 0.1897], ["Sc", 0.005, 0.0418, 0.6069], ["O", 0.6733, 0.552, 0.2946], ["B", 0.3529, 0.33, 0.4726], ["B", 0.3339, 0.5624, 0.7118], ["O", 0.5575, 0.3815, 0.8558], ["B", 0.0358, 0.6704, 0.5662], ["O", 0.1402, 0.1259, 0.5415], ["B", 0.9227, 0.2038, 0.762], ["O", 0.7931, 0.6005, 0.026], ["O", 0.9365, 0.7867, 0.0151], ["O", 0.0092, 0.2555, 0.8211], ["O", 0.3548, 0.3766, 0.8988], ["Sc", 0.2295, 0.6634, 0.8853], ["O", 0.9661, 0.0283, 0.9868], ["O", 0.7751, 0.3652, 0.9411], ["Sc", 0.5959, 0.6899, 0.2439], ["O", 0.2219, 0.5377, 0.7222], ["O", 0.4528, 0.2974, 0.4896], ["O", 0.6171, 0.1191, 0.7351], ["O", 0.4201, 0.2042, 0.9803], ["Sc", 0.5798, 0.2086, 0.5821], ["O", 0.3333, 0.8148, 0.882], ["O", 0.8321, 0.1531, 0.8165], ["B", 0.6481, 0.0606, 0.2371], ["O", 0.4373, 0.8544, 0.6472], ["O", 0.0476, 0.5073, 0.1094], ["B", 0.6401, 0.0468, 0.4565], ["O", 0.8791, 0.7148, 0.8032], ["O", 0.5942, 0.4755, 0.5877], ["O", 0.0105, 0.6276, 0.6729], ["Sc", 0.8086, 0.45, 0.2825], ["O", 0.6403, 0.6916, 0.877], ["Sc", 0.6833, 0.2505, 0.8406], ["Sc", 0.1426, 0.4528, 0.5719], ["O", 0.7224, 0.5139, 0.7445]]}, "structure_after_r2scan": {"lattice_angstrom": [[11.922, -0.071, -0.425], [-0.071, 11.416, 0.44], [-0.425, 0.44, 11.357]], "sites_fractional": [["O", 0.0737, 0.7526, 0.8301], ["B", 0.7911, 0.3075, 0.0611], ["O", 0.8622, 0.2108, 0.0893], ["O", 0.3546, 0.9433, 0.0275], ["Sc", 0.0055, 0.19, 0.0073], ["O", 0.6529, 0.1203, 0.9775], ["Sc", 0.9915, 0.6308, 0.1284], ["Sc", 0.1498, 0.3677, 0.8378], ["Sc", 0.7928, 0.7472, 0.9758], ["O", 0.7424, 0.3682, 0.1426], ["O", 0.5619, 0.953, 0.1831], ["B", 0.6421, 0.4321, 0.6262], ["O", 0.4788, 0.9237, 0.8848], ["Sc", 0.7907, 0.0293, 0.0336], ["O", 0.116, 0.5128, 0.9347], ["Sc", 0.6767, 0.492, 0.9898], ["B", 0.9827, 0.6916, 0.785], ["Sc", 0.5027, 0.75, 0.7959], ["O", 0.3156, 0.6014, 0.0372], ["Sc", 0.0063, 0.7142, 0.3711], ["O", 0.5303, 0.0185, 0.5284], ["O", 0.2586, 0.3868, 0.4246], ["O", 0.9169, 0.223, 0.638], ["O", 0.107, 0.6329, 0.5173], ["O", 0.0753, 0.7676, 0.2284], ["Sc", 0.1064, 0.2742, 0.3846], ["O", 0.1146, 0.0374, 0.7339], ["O", 0.0628, 0.0921, 0.174], ["Sc", 0.8418, 0.8733, 0.5066], ["O", 0.7396, 0.7304, 0.5473], ["O", 0.7559, 0.9147, 0.9171], ["Sc", 0.4661, 0.0021, 0.698], ["O", 0.3818, 0.1454, 0.6473], ["O", 0.256, 0.0528, 0.1499], ["O", 0.1574, 0.9403, 0.0011], ["O", 0.4919, 0.5024, 0.0275], ["O", 0.9888, 0.7832, 0.5418], ["B", 0.4903, 0.558, 0.6037], ["Sc", 0.8902, 0.3413, 0.4887], ["O", 0.2444, 0.2124, 0.8664], ["O", 0.6441, 0.9666, 0.3767], ["Sc", 0.8831, 0.1086, 0.2841], ["Sc", 0.6736, 0.6008, 0.4481], ["O", 0.741, 0.8164, 0.1498], ["B", 0.2507, 0.9805, 0.0587], ["B", 0.8239, 0.8514, 0.2282], ["Sc", 0.2235, 0.1673, 0.6805], ["O", 0.2064, 0.1997, 0.2764], ["O", 0.1794, 0.3355, 0.6747], ["O", 0.6253, 0.3201, 0.6637], ["O", 0.9382, 0.5871, 0.2874], ["B", 0.376, 0.8853, 0.9276], ["O", 0.8485, 0.8024, 0.3401], ["O", 0.5523, 0.7296, 0.4014], ["Sc", 0.5139, 0.0424, 0.0235], ["B", 0.1052, 0.4399, 0.0386], ["O", 0.9202, 0.0197, 0.4385], ["O", 0.7786, 0.4579, 0.4253], ["O", 0.5465, 0.6451, 0.654], ["O", 0.7205, 0.97, 0.566], ["B", 0.4275, 0.602, 0.0576], ["B", 0.3436, 0.2477, 0.9199], ["O", 0.6691, 0.1608, 0.468], ["B", 0.1765, 0.1183, 0.2032], ["Sc", 0.0311, 0.9311, 0.842], ["O", 0.7216, 0.0778, 0.2168], ["O", 0.3936, 0.6069, 0.8124], ["O", 0.9354, 0.2565, 0.3516], ["O", 0.4905, 0.6924, 0.0977], ["Sc", 0.7447, 0.9867, 0.7469], ["O", 0.0431, 0.4054, 0.4803], ["Sc", 0.5734, 0.8332, 0.5431], ["O", 0.3775, 0.5316, 0.6176], ["Sc", 0.7273, 0.666, 0.7193], ["B", 0.4649, 0.4175, 0.9459], ["O", 0.9086, 0.9499, 0.7019], ["Sc", 0.0349, 0.9088, 0.117], ["O", 0.6466, 0.8285, 0.7264], ["O", 0.1193, 0.3221, 0.022], ["O", 0.8883, 0.949, 0.1904], ["Sc", 0.9971, 0.0725, 0.5924], ["O", 0.6712, 0.608, 0.2709], ["B", 0.3512, 0.3344, 0.4165], ["B", 0.3337, 0.5609, 0.7231], ["O", 0.5565, 0.3819, 0.8953], ["B", 0.0365, 0.681, 0.5899], ["O", 0.1273, 0.1597, 0.5218], ["B", 0.9063, 0.2205, 0.7597], ["O", 0.8195, 0.5848, 0.0726], ["O", 0.954, 0.7856, 0.0262], ["O", 0.9913, 0.2663, 0.8321], ["O", 0.3573, 0.3715, 0.9242], ["Sc", 0.2299, 0.6492, 0.888], ["O", 0.9561, 0.0289, 0.9678], ["O", 0.77, 0.3499, 0.9447], ["Sc", 0.5838, 0.7565, 0.2281], ["O", 0.2218, 0.5429, 0.7337], ["O", 0.4446, 0.2875, 0.418], ["O", 0.6044, 0.0996, 0.7342], ["O", 0.4259, 0.1769, 0.9654], ["Sc", 0.5421, 0.199, 0.5577], ["O", 0.3163, 0.8054, 0.874], ["O", 0.8138, 0.1652, 0.8042], ["B", 0.6408, 0.0047, 0.2585], ["O", 0.4373, 0.8392, 0.6519], ["O", 0.0751, 0.4803, 0.1382], ["B", 0.6472, 0.0401, 0.481], ["O", 0.8755, 0.6972, 0.8187], ["O", 0.5523, 0.4829, 0.5417], ["O", 0.0019, 0.623, 0.6912], ["Sc", 0.7937, 0.5017, 0.2488], ["O", 0.6605, 0.6447, 0.8872], ["Sc", 0.6593, 0.2384, 0.838], ["Sc", 0.1785, 0.4708, 0.5589], ["O", 0.7273, 0.5025, 0.6564]]}, "run_times": ["r²SCAN and HSE06 on the channel's crystal in our DFT code (8 atoms): 8 s on 16 vCPUs (Intel Xeon).", "melt, quench and vibrations of the glass with PET-MAD, 6 runs (115 atoms): 1,455 to 3,035 s each on 4 vCPUs (AMD EPYC, Intel Xeon).", "r²SCAN relaxation of the glass in our DFT code, 6 runs (115 atoms): 181 to 1,124 s each on 16 vCPUs (AMD EPYC, Intel Xeon).", "levels of the glass in our DFT code, once with HSE06 and twice with dielectric-dependent PBE0, 6 runs (115 atoms): 339 to 747 s each on 16 vCPUs (AMD EPYC, Intel Xeon).", "melt and quench of the insulator on the channel with PET-MAD, 10 runs (285 atoms): 635 to 2,278 s each on 16 vCPUs (AMD EPYC, Intel Xeon).", "r²SCAN relaxation of the stack in our DFT code, 10 runs (381 atoms): 304 to 565 s each on 16 vCPUs (AMD EPYC, Intel Xeon)."]}